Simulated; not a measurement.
{"formula": "YAsO4", "space_group": "I4_1/amd", "property": "large polarons", "method": {"name": "r²SCAN, by Fröhlich's model and Feynman's solution of it, from the band masses, the Born charges and the vibrations at Γ", "program": "dft", "known_error": "In our tests on six simple semiconductors and halides, the electrons' coupling lay within 20% of the value that follows from measurements in five (listed by Devreese, arXiv:cond-mat/0004497) and was half of it in CuCl (whose measured phonon we took from memory), and holes, edges of d or f bands and compounds of Pb, Bi or Po weren't tested."}, "notes": ["Spin–orbit coupling is left out. Where the edge is made of the p, d or f levels of As, it can change a mass severalfold, and the other values change with the mass.", "Masses are in electron masses, at the polar phonons' energy from each band edge, and α is the Fröhlich coupling. The model leaves out short-range forces, which can trap a carrier whatever its α.", "The remaining notes are on the crystal's structure and ground state.", "The gap in r²SCAN is typically 20 to 30% too narrow, by our tests."], "values": {"electron_frohlich_coupling": 2.0, "electron_polaron_binding_meV": 134, "electron_polaron_mass_m_e": 0.71, "hole_frohlich_coupling": 5.59, "hole_polaron_binding_meV": null, "hole_polaron_mass_m_e": null, "mean_longitudinal_polar_phonon_meV": 65}, "structure": {"origin_choice": 2, "cell": {"a": 7.066, "c": 6.298}, "sites": [["Y", "4a", 0, 0.75, 0.125], ["As", "4b", 0, 0.25, 0.375], ["O", "16h", 0, 0.0686, 0.2009]], "relaxed_in": "r²SCAN", "starting_structure": "a calculated one from the Materials Project"}, "ground_state": {"method": "r²SCAN", "program": "dft", "energy_above_hull_meV_per_atom": 0, "magnetic_order": "none"}, "notes_on_the_results": {"notes": ["ε∞ is 3.34 and ε₀ is 9.35, and 1/ε∞ − 1/ε₀, as a mean over directions, is 0.193. The longitudinal polar modes that screen most lie between 36 and 114 meV. One mean stands for them only roughly.", "Electrons, at Γ: the conductivity mass is 0.49, and α uses ⟨√m⟩² = 0.49. Summed over the polar modes, α is 2.00, and with a mean phonon of 65 meV the length √(ħ/2mω) is 11.0 Å. The polaron is bound by 134 meV, and its mass is 0.71.", "Holes, at Γ: the conductivity mass is 3.3, and α uses ⟨√m⟩² = 3.9. Summed over the polar modes, α is 5.59, and with a mean phonon of 66 meV the length √(ħ/2mω) is 3.8 Å. The polaron is bound by 406 meV, and its mass is 71. With the band's anisotropy, the coupling is taken to add to the polaron's mass as α = 7.51 would in a round band. By direction and band, the masses run from about 2.0 to 14 or more, so one mass stands for them only roughly. The polaron's binding and mass count as no value, since so strongly coupled a carrier may well trap itself and hop, which a large polaron's model doesn't describe. Another valley, 0.07 eV further from the gap, is left out."]}, "run_times": {"this_property": ["r²SCAN DFPT Γ-point phonons, permittivity and Born charges with their ground state (12 atoms, 4×4×4 k-mesh, 4×4×4 k-mesh for the field's response in a reduced basis): 2.6 min on 16 vCPUs (AMD EPYC).", "r²SCAN single point with band energies, 4 runs (12 atoms, 4×4×4 k-mesh): from 5 s (bands at 49 k-points) to 9 s (bands at 23 k-points) on 4 vCPUs, summing to 26 s.", "Together these used 44 vCPU-minutes."]}}